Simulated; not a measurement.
{"formula": "BaAs3", "space_group": "P2_1/c", "property": "band gap", "method": {"name": "HSE06, without phonons or spin–orbit coupling, but for the values that name the coupling", "program": "dft", "known_error": "In our tests on 150 semiconductors to which it gave 1 to 4 eV, HSE06 missed the measured gap by 0.3 eV on average, and was up to about 1 eV too narrow in ionic ones."}, "notes": ["HSE06's band edges were sought on its k-mesh, at points where the ground state's bands lie at or near their edges, and where its own levels pointed to a narrower gap. So a place that symmetry doesn't fix is usually taken from those bands, and is only rough.", "Coordinates of k are in the reciprocal axes of the conventional cell."], "values": {"band_gap_eV": 1.56, "gap_type": "indirect", "valence_top_at": "near k = (0.49, 0.39, 0.03)", "conduction_bottom_at": "near k = (0.47, 0.06, −0.54)", "least_direct_gap_eV": 1.79, "least_direct_gap_at": "near k = (0.49, 0.39, 0.03)", "band_gap_with_spin_orbit_eV": 1.55}, "structure": {"cell": {"a": 6.703, "b": 7.969, "c": 8.816, "beta": 104.5}, "sites": [["Ba", "4e", 0.1898, 0.0979, 0.3006], ["As", "4e", 0.1668, 0.7302, 0.5351], ["As", "4e", 0.3059, 0.5244, 0.1872], ["As", "4e", 0.465, 0.6418, 0.4449]], "relaxed_in": "r²SCAN+rVV10", "starting_structure": "a guess, made by putting other elements into another crystal's structure, and relaxing or resizing it with learned potentials"}, "ground_state": {"method": "r²SCAN+rVV10", "program": "dft", "energy_above_hull_meV_per_atom": 27, "band_gap_eV": 1.23, "magnetic_order": "none"}, "notes_on_the_results": {"notes": ["The gap with spin–orbit coupling is HSE06's, less the 0.01 eV that the coupling takes from the gap in r²SCAN on this structure.", "The remaining notes are on the crystal's structure and ground state.", "The crystal lies 27 meV per atom above another structure of this formula, one from the Materials Project in space group C2/m."]}, "run_times": {"this_property": ["HSE06 single point with band energies (16 atoms, 36 k-points, bands at 11 k-points): 43 s on 32 vCPUs (AMD EPYC).", "r²SCAN single point (16 atoms, 24 k-points): 14 s on 4 vCPUs (AMD EPYC).", "r²SCAN single point (16 atoms, 90 k-points): 11 s on 16 vCPUs (AMD EPYC).", "r²SCAN single point with band energies, 3 runs (16 atoms, 24 k-points): from 18 s (bands at 79 k-points) to 25 s (bands at 102 k-points) on 16 vCPUs (AMD EPYC), summing to 62 s.", "r²SCAN single point with band energies (16 atoms, 24 k-points, bands at 6 k-points): 16 s on 4 vCPUs (AMD EPYC).", "r²SCAN+SOC single point with band energies (16 atoms, 24 k-points, with a search for the band edges over many further k-points): 25 s on 16 vCPUs (AMD EPYC).", "Together these used 51 vCPU-minutes.", "Of these, the runs added for a study of the band edges with spin–orbit coupling (methods run: r²SCAN, r²SCAN+SOC) used 28 vCPU-minutes.", "A calculation may also rest on runs that weren't added for it."]}}